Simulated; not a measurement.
{"formula": "LaTe", "space_group": "Fm-3m", "property": "relaxed structure and ground state", "method": {"name": "HSEsol", "program": "dft", "in_general": "The crystal is relaxed with density functional theory in a plane-wave PAW code, using HSEsol, a hybrid of PBEsol with a quarter of exact exchange at short range, with spin. DFT starts from a learned potential's guess (PET-MAD or PET-OMat) where that lies near the starting structure, and from the starting structure too where the guess goes far. A few collinear magnetic orders are tried wherever a moment survives, and the relaxation keeps the starting symmetry unless such an order lowers it. All this is at 0 K, for perfectly ordered crystals, without zero-point energy, spin–orbit coupling, a Hubbard U or long-range dispersion forces. Here r²SCAN relaxes each crystal first and searches its magnetic orders. HSEsol then relaxes it again on a coarser k-mesh, and its energy is corrected to the usual mesh by the change that r²SCAN shows between the two. In HSE06, where we tested it, that leaves an error of about 2 meV per atom in an insulator, and up to 20 in a metal. Where both functionals give a crystal no moments and a gap of over 0.15 eV, and r²SCAN shows that the coarser mesh displaces its structure, that is corrected in the same way.", "caveats": ["HSEsol keeps HSE06's screening length, which HSE06's authors chose partly by its agreement with 13 solids' measured band gaps."]}, "notes": ["HSEsol began from r²SCAN's result, and ran on a coarser k-mesh. Its energy is corrected to the usual mesh by the change that r²SCAN shows between the two, which in a metal leaves it uncertain by 5 to 20 meV per atom."], "values": {"volume_Å3_per_atom": 32.71, "density_g_per_cm3": 6.76, "formation_energy_eV_per_atom": -1.83, "band_gap_eV": 0.0, "magnetic_order": "none"}, "structure": {"cell": {"a": 6.396}, "sites": [["La", "4a", 0, 0, 0], ["Te", "4b", 0.5, 0.5, 0.5]], "relaxed_in": "HSEsol", "starting_structure": "a measured one from the Crystallography Open Database", "before_relaxation": {"space_group": "Fm-3m", "cell": {"a": 6.436}, "sites": [["La", "4a", 0, 0, 0], ["Te", "4b", 0.5, 0.5, 0.5]]}}, "measured": ["Measured at an unlisted temperature: a = 6.436 Å (Ramsey et al., Inorganic Chemistry 4, 1154, 1965; COD 4344351). The relaxed volume is 1.9% smaller."], "notes_on_the_results": {"notes": ["Relaxed LaTe: space group Fm-3m, 2 atoms in the primitive cell, 32.71 Å³ per atom, 6.76 g/cm³", "Neighbours: La has 6 Te at 3.20 Å [LaTe₆ octahedron]. Te has 6 La at 3.20 Å.", "Formation energy: −1.830 eV per atom, from double hcp La (space group P6_3/mmc) and trigonal Te (space group P3_121).", "Magnetism: no moments. No lower state with moments came from a search in r²SCAN. HSEsol wasn't started with opposed spins, with which it often opens a gap in a salt whose d levels are partly filled. So such a state may lie lower.", "r²SCAN had relaxed the crystal to 34.24 Å³ per atom.", "Band gap (HSEsol): none, so it is a metal."]}, "run_times": {"this_calculation": ["r²SCAN single point, 10 runs: from 3 s (2 atoms, 9×9×9 k-mesh) to 8 s (4 atoms, 512 k-points, spin-polarised, light settings) on 4 vCPUs (Intel Xeon), summing to 47 s.", "r²SCAN relaxation, 3 runs (2 atoms, 4 steps): from 8 s (11×11×11 k-mesh, spin-polarised) to 9 s (15×15×15 k-mesh) on 4 vCPUs (Intel Xeon), summing to 25 s.", "r²SCAN+U single point, 9 runs: from 4 s (2 atoms, 5×5×5 k-mesh, spin-polarised) to 12 s (4 atoms, 512 k-points, spin-polarised, light settings) on 4 vCPUs (Intel Xeon), summing to 65 s.", "HSEsol relaxation (2 atoms, 9×9×9 k-mesh, 5 steps): 84 s on 16 vCPUs (AMD EPYC).", "Together these used 32 vCPU-minutes."]}}